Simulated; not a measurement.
{"formula": "CsTlWS4", "space_group": "P2_1/m", "property": "band gap", "method": {"name": "HSE06, without phonons or spin–orbit coupling, but for the values that name the coupling", "program": "dft", "known_error": "In our tests on 150 semiconductors to which it gave 1 to 4 eV, HSE06 missed the measured gap by 0.3 eV on average, and was up to about 1 eV too narrow in ionic ones."}, "notes": ["The change that spin–orbit coupling makes to the gap is from HSE06 made self-consistent with it.", "Coordinates of k are in the reciprocal axes of the conventional cell."], "caution": "The crystal's structure or ground state is in some doubt; see the notes after the results.", "values": {"band_gap_eV": 2.73, "gap_type": "indirect", "valence_top_at": "zone-boundary point k = (0.5, 0, 0)", "conduction_bottom_at": "zone-boundary point k = (0, 0, 0.5)", "least_direct_gap_eV": 2.87, "least_direct_gap_at": "zone-boundary point k = (0.5, 0, −0.5)", "band_gap_with_spin_orbit_eV": 2.71, "least_direct_gap_with_spin_orbit_eV": 2.82}, "structure": {"cell": {"a": 6.467, "b": 6.989, "c": 10.123, "beta": 112.26}, "sites": [["Cs", "2e", 0.0974, 0.25, 0.385], ["Tl", "2e", 0.2934, 0.25, 1.005], ["W", "2e", 0.6671, 0.25, 0.7729], ["S", "2e", 0.818, 0.25, 0.0095], ["S", "2e", 0.9413, 0.25, 0.6955], ["S", "4f", 0.5375, 0.4946, 0.3027]], "relaxed_in": "r²SCAN+rVV10", "starting_structure": "a calculated one from the Alexandria database"}, "ground_state": {"method": "r²SCAN+rVV10", "program": "dft", "energy_above_hull_meV_per_atom": 0, "band_gap_eV": 2.16, "band_gap_with_spin_orbit_eV": 2.14, "magnetic_order": "none"}, "notes_on_the_results": {"notes": ["The remaining notes are on the crystal's structure and ground state.", "The crystal's relaxation moved far from the starting structure."]}, "run_times": {"this_property": ["HSE06 single point with band energies, 2 runs (14 atoms): 27 s (24 k-points, bands at 9 k-points) and 46 s (12 k-points, bands at 3 k-points) on 16 vCPUs (Intel Xeon).", "HSE06+SOC single point with band energies (14 atoms, 12 k-points, bands at 3 k-points): 2.9 min on 16 vCPUs (Intel Xeon).", "Together these used 66 vCPU-minutes."]}}